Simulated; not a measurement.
{"formula": "C6H8CdN6O6", "space_group": "P2_1/c", "property": "orbital make-up of the electronic states", "method": {"name": "r²SCAN+rVV10, with Löwdin's projections of the states", "program": "our DFT code", "known_error": "In our tests on 61 crystals, our DFT code and VASP agreed within 0.05 eV on a centre and 1 point on a share nine times in ten, but another choice of orbitals often changes a share by 10 to 60% of itself, and typically moves a centre by 0.1 eV, or by 0.3 for an early metal's d and 0.7 for a metal's p."}, "notes": ["Our DFT code projects the states on free atoms' orbitals, made orthogonal by Löwdin's method, and our own script averages over energy, so counts and shares are approximate.", "A shell's centre is the mean energy of the middle 80% of its filled states, over all its element's atoms, and its marks are the means around their 10% and 90% points. Its count includes its share of the bonds, so a formally empty shell has one too.", "In our tests against measurement (in arXiv:1505.05245 and arXiv:2007.11150), r²SCAN put the d states of Zn and Cd 1.6 to 3.2 eV too high.", "Energies are from the valence-band top, and states are counted down to −12 eV, or −17 for Cd 4d. A shell may have gaps between its marks, so its centre is a mean and needn't be a level. Weight in a distant band can pull a mark far out, and the centre too.", "The shares of the highest filled and the lowest empty state are means over any states that are degenerate with them. Those within 0.3 eV can differ, since a flatter band nearby can outweigh that state.", "The rest of the states lies in shells that aren't named, such as most elements' outer s, or in no orbital, as between the atoms. Most metals' empty p shells aren't projected on, so their neighbours' counts and shares take in part of that weight.", "The remaining notes are on the crystal's structure and ground state.", "In a crystal of molecules, the gap in r²SCAN+rVV10 was typically 35 to 45% narrower than by G₀W₀ in our tests."], "caution": "Some of these results are doubtful; see the notes after them.", "structure": {"cell": {"a": 9.318, "b": 8.695, "c": 6.608, "beta": 90.76}, "sites": [["Cd", "2a", 0, 0, 0], ["C", "4e", 0.227, 0.2438, 0.5759], ["C", "4e", 0.2994, 0.1111, 0.1381], ["C", "4e", 0.3237, 0.6239, 0.7123], ["O", "4e", 0.0973, 0.594, 0.2055], ["O", "4e", 0.1039, 0.2425, 0.9949], ["O", "4e", 0.2888, 0.1182, 0.6086], ["N", "4e", 0.2274, 0.5249, 0.6409], ["N", "4e", 0.4339, 0.1005, 0.2031], ["N", "4e", 0.4467, 0.5495, 0.7489], ["H", "4e", 0.0249, 0.6335, 0.1101], ["H", "4e", 0.1606, 0.5199, 0.138], ["H", "4e", 0.3072, 0.745, 0.7379], ["H", "4e", 0.4558, 0.0924, 0.697]], "relaxed_in": "r²SCAN+rVV10", "starting_structure": "a measured one from the Crystallography Open Database"}, "values": {"filled_shells": {"Cd 4d": {"electrons_per_atom": 10.0, "centre_eV": -5.6, "lower_mark_eV": -6.4, "upper_mark_eV": -3.7}, "C 2p": {"electrons_per_atom": 2.2, "centre_eV": -5.28, "lower_mark_eV": -10.4, "upper_mark_eV": -0.6}, "O 2p": {"electrons_per_atom": 4.9, "centre_eV": -2.87, "lower_mark_eV": -7.1, "upper_mark_eV": -0.4}, "N 2p": {"electrons_per_atom": 3.6, "centre_eV": -4.12, "lower_mark_eV": -9.7, "upper_mark_eV": -0.7}, "H 1s": {"electrons_per_atom": 0.5, "centre_eV": -6.88, "lower_mark_eV": -9.9, "upper_mark_eV": -3.9}}, "shares_within_0.3_eV_of_the_valence_band_top_percent": {"O 2p": 54, "N 2p": 21, "C 2p": 17, "Cd 4d": 5, "the rest": 3}, "shares_within_0.3_eV_of_the_conduction_band_bottom_percent": {"C 2p": 36, "N 2p": 36, "O 2p": 22, "the rest": 5}, "shares_of_the_highest_filled_state_percent": {"O 2p": 74, "N 2p": 14, "Cd 4d": 7, "C 2p": 1, "the rest": 4}, "shares_of_the_lowest_empty_state_percent": {"C 2p": 37, "N 2p": 36, "O 2p": 21, "the rest": 6}}, "ground_state": {"method": "r²SCAN+rVV10", "program": "our DFT code", "energy_above_hull_meV_per_atom": 141, "magnetic_order": "none"}, "notes_on_the_results": {"notes": ["What a shell has below the lowest energy that is counted, as in the 2s bands of N, O and F, is left out, so its count can be short. That limit may run through a band here, so the marks and centres of C 2p may depend on it.", "The remaining notes are on the crystal's structure and ground state.", "Its volume ends 6% smaller than in the measured structure from which it began. The calculation leaves out thermal and zero-point expansion."]}, "run_times": {"this_property": ["Our DFT code, r²SCAN+rVV10 single point with density of states (54 atoms, 36 k-points, 378-point k-mesh for the density of states): 51 s on 16 vCPUs (AMD EPYC)."]}}